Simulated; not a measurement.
{"formula": "In2O3", "crystal": "In2O3", "space_group": "Ia-3", "property": "how much a point defect lowers the lattice thermal conductivity", "of": {"defect": "S on O's site", "site": "48e (0.0954, 0.1402, 0.6321)", "charge": 0, "unpaired_electrons": 0, "guest's_distance_from_that_site_in_r²SCAN_Å": 0.23, "masses_amu": {"S": 32.1, "O": 16.0}, "1e20_per_cm3_as_percent_of_the_atoms": 0.13}, "series": ["Defects on O's site in In2O3, at a charge of 0, as scatterers of heat", "S on O's site in In2O3, at each charge, as a scatterer of heat", "S on O's site in different crystals, at a charge of 0, as a scatterer of heat"], "method": {"programs": "VASP 6.6.1 for the forces, phono3py 4.13 for three-phonon scattering and the Boltzmann equation, FourPhonon 1.3 for four-phonon scattering, and our own scripts for the sum over the three lowest branches, isotope scattering (by Tamura's formula), relaxations, force constants and T-matrix", "steps": ["The defect's spin and starting structure were taken from a separate search of ours in VASP, among several structures. By that search's energies in r²SCAN, set against HSE06's band edges, this is its stable charge for Fermi levels from 1.49 to 2.61 eV above the valence-band top, in a gap of 2.61 eV.", "It was relaxed in r²SCAN in supercells of 80 and 160 sites, and from r²SCAN's structure in HSE06 and in PBEsol in 80, each at that method's own lattice constants. Its distances and stretching constants are given for the large supercell in r²SCAN, and for the small one in the other two.", "In each of those, force constants were calculated for the guest and its first neighbours, and for any far-moved or spin-bearing atoms and their neighbours, by moves of ±0.02 Å, with symmetry used for equivalent atoms. In r²SCAN's small supercell that was done for the nearest 16 atoms, out to about the second neighbours, and every method takes the outer ones' part from there. HSE06 and PBEsol take the change from the small supercell to the large one from r²SCAN. Further out, to about 9 Å, the change in the force constants comes from the defect's strain and the pure crystal's third-order constants.", "Each phonon's rate of scattering is the T-matrix's, which holds to all orders for one defect in an endless crystal (after Mingo and others, 2010). It's averaged over the defect's orientations, multiplied by the concentration, and added to the phonon's other rates. A rate that is given for a frequency is a weighted mean over the phonons within about 12% of it, each scaled to it as the fourth power (or within about 20% and as the square, for the pure crystal's). So near a sharp resonance it can be far from the rate at that very frequency. Mass and bonds interfere, so their separate parts don't add up to the whole. A resonance here is a frequency at which one scattering channel's phase shift rises through an odd multiple of π/2, where that channel scatters as strongly as it can. It may be sharp or very broad, and is counted only if the shift goes on by at least 0.1π before it falls back. The shifts are found with the crystal's spectrum smoothed over about 0.2% of its highest frequency, so a resonance that needs a sharper feature of that spectrum, such as a flat band's edge, isn't counted. In 200 tests on coarser grids of frequencies and wavevectors, 96% gave the same result within 3%. In the others the lowest resonance moved by up to 60%, or was found on only one grid.", "The pure crystal was relaxed in each method, at 0 K and with no thermal expansion. HSE06's was relaxed in r²SCAN with the hybrid's change in the forces and stress added, as found in a supercell of 80 atoms.", "Its harmonic force constants come from moving each atom by ±0.02 Å, in r²SCAN in a supercell of 160 atoms. HSE06's and PBEsol's are those, plus the method's own difference from r²SCAN in 80 atoms. Each supercell has one k-point, away from Γ, and a cutoff of 420 eV. The dipoles' long-range part has VASP's Born charges in PBEsol, and the electronic permittivity in r²SCAN from our DFT code. It's multiplied by 1.06 in HSE06 and 0.88 in PBEsol, as fitted to their distant force constants.", "Its third- and fourth-order constants were fitted to the forces in small, randomly shaken supercells, in r²SCAN and in PBEsol. HSE06 has no fit of its own. It takes r²SCAN's, with the third order multiplied by 1.03, the ratio of the two methods' cubic forces in one shaken supercell.", "The conductivity is the lattice's alone, with three-phonon, four-phonon and natural isotope scattering, and is a mean over directions unless one is named. Relaxation times were summed over a mesh of 343 wavevectors, except in the three lowest branches, which our own script summed over 6,000 distinct ones that crowd towards Γ. There the three- and four-phonon rates are interpolated, with the three-phonon ones near Γ calculated on meshes two and four times as fine. For longer waves than were calculated, both are taken to fall as the square of the frequency. What the full solution of the Boltzmann equation adds to the relaxation times' result was taken from a mesh of 125 wavevectors, and the tunnelling between branches was added."], "known_error": "This method missed our pass mark against measurements at 300 K. For 11 impurities that give few free carriers, r²SCAN's added thermal resistivity is typically off by a factor of 1.6, either way, where the mark was 1.5. The worst three are off by 2.5 to 3, and the conductivity itself typically by 22%. Of 21 pairs of their samples that differ clearly, 15 are in the right order. A twelfth impurity gave no result. No oxide is in that check. The change in the force constants is cut off beyond the nearest atoms, in every method alike. Against r²SCAN's own forces for a frozen sound wave, on ten dopants, that put the bonds' part of the scattering off by about 10% in the middle of the acoustic band, and by a typical factor of 1.5 (2.7 at worst) at the lowest frequencies tested, either way. Against published calculations of 12 defects, r²SCAN's added resistivity is within 40% for nine. For three shallow dopants it's about two to four times smaller than theirs, which we haven't explained."}, "results": {"r²SCAN": {"mean_conductivity_at_300_K_W_per_m_K": {"pure": 12.9, "1e17 per cm³": 12.9, "1e18 per cm³": 12.9, "1e19 per cm³": 12.7, "1e20 per cm³": 11.6, "1e21 per cm³": 7.83}, "defects_per_cm3_that_lower_it_by": {"a tenth": 9.8e+19, "half": "over 1e21"}, "with_1e20_defects_per_cm3": {"fall_at_300_K_percent": 10, "added_thermal_resistivity_at_300_K_m_K_per_kW": 8.8, "conductivity_at_300_K_with_part_of_the_scattering_W_per_m_K": {"the change of mass alone": 12.9, "the change of the bonds alone": 11.7}, "other_conductivities_W_per_m_K": {"at 200 K": {"pure": 22.4, "with_defects": 18.7}, "at 400 K": {"pure": 9.29, "with_defects": 8.62}, "at 600 K": {"pure": 6.12, "with_defects": 5.85}, "with boundaries that limit free paths to 20 nm, at 300 K": {"pure": 3.85, "with_defects": 3.53}, "with boundaries that limit free paths to 100 nm, at 300 K": {"pure": 6.41, "with_defects": 5.69}, "with boundaries that limit free paths to 1000 nm, at 300 K": {"pure": 10.1, "with_defects": 8.98}}, "below_which_half_of_the_heat_is_carried_by_relaxation_times_at_300_K": {"frequency_THz": {"pure": 1.6}, "free_path_nm": {"pure": 140}}, "mean_scattering_rates_of_phonons_at_300_K_per_ns": {"0.5 THz": {"by_the_defects": 0.02, "by_their_mass_alone": 0.0003, "by_their_bonds_alone": 0.02, "in_the_pure_crystal": 4.0}, "1 THz": {"by_the_defects": 0.33, "by_their_mass_alone": 0.0047, "by_their_bonds_alone": 0.31, "in_the_pure_crystal": 14}, "1.5 THz": {"by_the_defects": 2.0, "by_their_mass_alone": 0.024, "by_their_bonds_alone": 1.8, "in_the_pure_crystal": 30}, "2 THz": {"by_the_defects": 11, "by_their_mass_alone": 0.076, "by_their_bonds_alone": 8.7, "in_the_pure_crystal": 52}, "3 THz": {"by_the_defects": 51, "by_their_mass_alone": 0.28, "by_their_bonds_alone": 47, "in_the_pure_crystal": 110}, "4 THz": {"by_the_defects": 54, "by_their_mass_alone": 0.37, "by_their_bonds_alone": 50, "in_the_pure_crystal": 190}}}, "lowest_resonance": "none up to 4.8 THz, below which over 90% of the pure crystal's heat is carried", "the_guest's_neighbours": [{"to": "1 In", "distance_Å": 2.35, "stretching_constant_eV_per_Å2": 10.7}, {"to": "1 In", "distance_Å": 2.43, "stretching_constant_eV_per_Å2": 7.8}, {"to": "1 In", "distance_Å": 2.44, "stretching_constant_eV_per_Å2": 7.3}, {"to": "1 In", "distance_Å": 2.5, "stretching_constant_eV_per_Å2": 5.9}], "O's_neighbours_in_the_pure_crystal": [{"to": "1 In", "distance_Å": 2.14, "stretching_constant_eV_per_Å2": 6.1}, {"to": "1 In", "distance_Å": 2.19, "stretching_constant_eV_per_Å2": 4.3}, {"to": "1 In", "distance_Å": 2.21, "stretching_constant_eV_per_Å2": 3.6}, {"to": "1 In", "distance_Å": 2.23, "stretching_constant_eV_per_Å2": 3.3}], "principal_stiffnesses_against_moving_that_atom_alone_eV_per_Å2": {"S": [9.0, 10.9, 23.0], "O in the pure crystal": [8.9, 9.8, 16.5]}}, "HSE06": {"mean_conductivity_at_300_K_W_per_m_K": {"pure": 12.3, "1e17 per cm³": 12.3, "1e18 per cm³": 12.3, "1e19 per cm³": 12.1, "1e20 per cm³": 11.1, "1e21 per cm³": 7.65}, "defects_per_cm3_that_lower_it_by": {"a tenth": 1.1e+20, "half": "over 1e21"}, "with_1e20_defects_per_cm3": {"fall_at_300_K_percent": 9.5, "added_thermal_resistivity_at_300_K_m_K_per_kW": 8.5, "conductivity_at_300_K_with_part_of_the_scattering_W_per_m_K": {"the change of mass alone": 12.3, "the change of the bonds alone": 11.2}, "other_conductivities_W_per_m_K": {"at 200 K": {"pure": 21.1, "with_defects": 17.9}, "at 400 K": {"pure": 8.93, "with_defects": 8.32}, "at 600 K": {"pure": 5.99, "with_defects": 5.74}, "with boundaries that limit free paths to 20 nm, at 300 K": {"pure": 3.85, "with_defects": 3.54}, "with boundaries that limit free paths to 100 nm, at 300 K": {"pure": 6.29, "with_defects": 5.62}, "with boundaries that limit free paths to 1000 nm, at 300 K": {"pure": 9.77, "with_defects": 8.72}}, "below_which_half_of_the_heat_is_carried_by_relaxation_times_at_300_K": {"frequency_THz": {"pure": 1.6}, "free_path_nm": {"pure": 130}}, "mean_scattering_rates_of_phonons_at_300_K_per_ns": {"0.5 THz": {"by_the_defects": 0.021, "by_their_mass_alone": 0.00028, "by_their_bonds_alone": 0.02, "in_the_pure_crystal": 4.2}, "1 THz": {"by_the_defects": 0.33, "by_their_mass_alone": 0.0044, "by_their_bonds_alone": 0.32, "in_the_pure_crystal": 14}, "1.5 THz": {"by_the_defects": 1.9, "by_their_mass_alone": 0.022, "by_their_bonds_alone": 1.8, "in_the_pure_crystal": 32}, "2 THz": {"by_the_defects": 9.1, "by_their_mass_alone": 0.069, "by_their_bonds_alone": 7.5, "in_the_pure_crystal": 55}, "3 THz": {"by_the_defects": 55, "by_their_mass_alone": 0.27, "by_their_bonds_alone": 51, "in_the_pure_crystal": 120}, "4 THz": {"by_the_defects": 58, "by_their_mass_alone": 0.34, "by_their_bonds_alone": 54, "in_the_pure_crystal": 210}}}, "lowest_resonance": "none up to 4.8 THz, below which over 90% of the pure crystal's heat is carried", "the_guest's_neighbours": [{"to": "1 In", "distance_Å": 2.35, "stretching_constant_eV_per_Å2": 10.9}, {"to": "1 In", "distance_Å": 2.41, "stretching_constant_eV_per_Å2": 8.2}, {"to": "1 In", "distance_Å": 2.43, "stretching_constant_eV_per_Å2": 7.7}, {"to": "1 In", "distance_Å": 2.48, "stretching_constant_eV_per_Å2": 6.4}], "O's_neighbours_in_the_pure_crystal": [{"to": "1 In", "distance_Å": 2.13, "stretching_constant_eV_per_Å2": 5.9}, {"to": "1 In", "distance_Å": 2.18, "stretching_constant_eV_per_Å2": 4.2}, {"to": "1 In", "distance_Å": 2.21, "stretching_constant_eV_per_Å2": 3.4}, {"to": "1 In", "distance_Å": 2.22, "stretching_constant_eV_per_Å2": 3.3}], "principal_stiffnesses_against_moving_that_atom_alone_eV_per_Å2": {"S": [9.2, 11.4, 23.4], "O in the pure crystal": [9.1, 10.1, 16.7]}}, "PBEsol": {"mean_conductivity_at_300_K_W_per_m_K": {"pure": 12.2, "1e17 per cm³": 12.2, "1e18 per cm³": 12.2, "1e19 per cm³": 12.0, "1e20 per cm³": 10.9, "1e21 per cm³": 7.4}, "defects_per_cm3_that_lower_it_by": {"a tenth": 9.6e+19, "half": "over 1e21"}, "with_1e20_defects_per_cm3": {"fall_at_300_K_percent": 10, "added_thermal_resistivity_at_300_K_m_K_per_kW": 9.5, "conductivity_at_300_K_with_part_of_the_scattering_W_per_m_K": {"the change of mass alone": 12.2, "the change of the bonds alone": 11.1}, "other_conductivities_W_per_m_K": {"at 200 K": {"pure": 21.1, "with_defects": 17.6}, "at 400 K": {"pure": 8.81, "with_defects": 8.15}, "at 600 K": {"pure": 5.85, "with_defects": 5.58}, "with boundaries that limit free paths to 20 nm, at 300 K": {"pure": 3.67, "with_defects": 3.36}, "with boundaries that limit free paths to 100 nm, at 300 K": {"pure": 6.1, "with_defects": 5.41}, "with boundaries that limit free paths to 1000 nm, at 300 K": {"pure": 9.62, "with_defects": 8.5}}, "below_which_half_of_the_heat_is_carried_by_relaxation_times_at_300_K": {"frequency_THz": {"pure": 1.5}, "free_path_nm": {"pure": 130}}, "mean_scattering_rates_of_phonons_at_300_K_per_ns": {"0.5 THz": {"by_the_defects": 0.023, "by_their_mass_alone": 0.00033, "by_their_bonds_alone": 0.022, "in_the_pure_crystal": 4.2}, "1 THz": {"by_the_defects": 0.37, "by_their_mass_alone": 0.0051, "by_their_bonds_alone": 0.36, "in_the_pure_crystal": 14}, "1.5 THz": {"by_the_defects": 2.4, "by_their_mass_alone": 0.026, "by_their_bonds_alone": 2.1, "in_the_pure_crystal": 31}, "2 THz": {"by_the_defects": 15, "by_their_mass_alone": 0.084, "by_their_bonds_alone": 11, "in_the_pure_crystal": 56}, "3 THz": {"by_the_defects": 52, "by_their_mass_alone": 0.28, "by_their_bonds_alone": 48, "in_the_pure_crystal": 120}, "4 THz": {"by_the_defects": 54, "by_their_mass_alone": 0.38, "by_their_bonds_alone": 50, "in_the_pure_crystal": 190}}}, "lowest_resonance": "none up to 4.6 THz, below which over 90% of the pure crystal's heat is carried", "the_guest's_neighbours": [{"to": "1 In", "distance_Å": 2.35, "stretching_constant_eV_per_Å2": 10.3}, {"to": "1 In", "distance_Å": 2.42, "stretching_constant_eV_per_Å2": 7.8}, {"to": "1 In", "distance_Å": 2.43, "stretching_constant_eV_per_Å2": 7.3}, {"to": "1 In", "distance_Å": 2.49, "stretching_constant_eV_per_Å2": 5.9}], "O's_neighbours_in_the_pure_crystal": [{"to": "1 In", "distance_Å": 2.14, "stretching_constant_eV_per_Å2": 5.8}, {"to": "1 In", "distance_Å": 2.19, "stretching_constant_eV_per_Å2": 4.2}, {"to": "1 In", "distance_Å": 2.21, "stretching_constant_eV_per_Å2": 3.5}, {"to": "1 In", "distance_Å": 2.23, "stretching_constant_eV_per_Å2": 3.3}], "principal_stiffnesses_against_moving_that_atom_alone_eV_per_Å2": {"S": [8.2, 10.4, 21.7], "O in the pure crystal": [8.4, 9.3, 15.6]}}}, "agreement": "At 300 K, 1e20 of these defects per cm³ lower the mean conductivity by 10% in r²SCAN, 9.5% in HSE06 and 10% in PBEsol. So the methods agree closely on the added resistivity, whose largest value is 1.11 times the smallest. Beside that of the O that it replaces, the guest's mean stiffness is 22% higher in r²SCAN, 22% higher in HSE06 and 21% higher in PBEsol. In every method the change of the bonds alone scatters more than that of mass. None of them has a resonance in the range that was searched.", "structure": {"host": {"cell_in_Å": {"r²SCAN": {"a": 10.176}, "HSE06": {"a": 10.151}, "PBEsol": {"a": 10.17}}, "sites_in_r²SCAN": [["In", "8a", 0.0, 0.0, 0.0], ["In", "24d", 0.2838, 0.0, 0.25], ["O", "48e", 0.0954, 0.1402, 0.6321]], "starting_structure": "a measured one from the Crystallography Open Database"}, "the_guest's_place_in_r²SCAN_as_fractions_of_the_cell": [0.084, 0.159, 0.626], "nearby_atoms_in_r²SCAN_in_Å_from_the_guest_with_x_along_a_and_y_in_the_plane_of_a_and_b": [["S", 0.0, 0.0, 0.0], ["In", -0.96, 1.06, 1.87], ["In", -0.87, -1.76, -1.43], ["In", 1.86, 0.66, -1.44], ["In", 1.38, -1.63, 1.29], ["O", -1.89, 2.13, 0.14], ["O", 0.52, -0.66, -2.8], ["O", 0.56, -0.25, 2.93], ["O", 2.94, -0.66, 0.12], ["O", 0.58, -2.99, -0.33], ["O", 0.61, 2.15, -2.31], ["O", -2.3, -0.3, -2.31], ["O", -2.24, -0.63, 2.45], ["O", -2.21, -2.61, 0.12], ["O", 0.48, 2.57, 2.46], ["O", 2.85, 2.15, -0.32]]}, "notes": {"on all the methods": ["These values are for this defect alone, spread at random, with no clusters or precipitates. The higher concentrations may be far more than the crystal can dissolve.", "Spin–orbit coupling is left out.", "In r²SCAN, the added resistivity at 1e20 per cm³ changes by 3% without the finest mesh of wavevectors, by relaxation times, and by 8.7% if the second neighbours' own force constants come from the strain alone.", "The pure crystal's own force constants and scattering rates were calculated once beforehand, in 3,267 core-hours, which the runs below leave out."]}, "run_times": ["r²SCAN relaxation in VASP (80 atoms): 957 s on 16 vCPUs (Intel Xeon).", "r²SCAN force constants in VASP, 6 runs (80 atoms): 976 to 2,411 s each on 16 vCPUs (AMD EPYC, Intel Xeon).", "the change in the force constants, and the supercell's stability, 4 runs: 2 to 3 s each on 4 vCPUs (AMD EPYC, Intel Xeon).", "r²SCAN relaxation in VASP (160 atoms): 1,968 s on 32 vCPUs (AMD EPYC).", "r²SCAN force constants in VASP, 5 runs (160 atoms): 2,156 to 4,368 s each on 32 vCPUs (AMD EPYC, Intel Xeon).", "the T-matrix, and the Boltzmann equation in phono3py, 3 runs: 219 to 311 s each on 16 vCPUs (AMD EPYC, Intel Xeon).", "the scattering's phase shifts, for any resonances, 3 runs: 77 to 95 s each on 16 vCPUs (AMD EPYC).", "HSE06 relaxation in VASP (80 atoms): 610 s on 32 vCPUs (Intel Xeon).", "HSE06 force constants in VASP, 5 runs (80 atoms): 1,427 to 2,088 s each on 32 vCPUs (AMD EPYC).", "PBEsol relaxation in VASP (80 atoms): 159 s on 16 vCPUs (AMD EPYC).", "PBEsol force constants in VASP (80 atoms): 2,260 s on 16 vCPUs (AMD EPYC)."]}